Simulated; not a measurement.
{"step": "Ru(CH3CH(CH2)CH3)F4* → Ru(CH3C(CH2)CH3)F4* + H*", "abbreviations": {"CH3CH(CH2)CH3": "isobutyl, C4H9"}, "face": "RuAl(110)", "about": "Part of a network of reactions for the thermal atomic layer deposition of RuAl on itself. The slab was cut from the crystal at rev-vdW-DF2's lattice (a = 2.993 Å), and is 6.3 Å thick, with its lowest 50% of atoms held and Al and Ru outermost. In rev-vdW-DF2 its surface energy is 42% above that of the lowest face that was tried, (100), at chemical potentials midway between those of the film's equilibria with its two neighbouring solids. In rev-vdW-DF2's tests of this slab with Cl, CO and an adatom, a finer k-mesh than the energies' moved an energy of adsorption by up to 0.007 eV (0.4%), a wider cell (where the site was the same) by 0.01 eV (0.6%), and more held layers by 0.05 eV (2.7%), where the percentages are of those energies' mean size. The clean slab has no moment in rev-vdW-DF2, but r²SCAN+rVV10 has a magnetic state that is 1 meV an atom lower, which isn't used.", "method": "Plane-wave PAW DFT in our DFT code. rev-vdW-DF2 made the structures and vibrations, from starts that learned potentials proposed, and r²SCAN+rVV10, optB88-vdW and RPBE are single points on those structures. optB88-vdW is close kin to rev-vdW-DF2, so their agreement shows little, and RPBE has no dispersion, so it binds large fragments too weakly. A star marks what is adsorbed. Each fragment is alone in its cell on a clean face, where a film that grows is crowded and rough. Energies are electronic, with no zero-point energy unless they say so. The slab is Al32Ru32, with its lowest 32 atoms held, in a cell of 1.01 nm² by 25 Å, with a dipole correction. Its k-mesh is 2×2 shifted for structures and 3×3 for energies, which are extrapolated from a Gaussian smearing of 0.2 eV. Each energy had a search for lower electronic states. rev-vdW-DF2's also tested for a magnet, and the other methods have spin only where it found one. Wavenumbers are with the slab held still, so by the reduced mass the stretch of a bond to one of its atoms is too low, by up to about half where that atom is much the lighter. Reactants and products are each at their lowest found, and apart, from runs that aren't among those timed here. Atoms count as bonded within 1.22 times the sum of their covalent radii plus 0.1 Å, and hollows of different stacking aren't told apart.", "search": "The learned potential PET-MAD began 18 scans and 40 guesses with the bonds half made, and refined the lowest, which it also tried at 24 other places. Another learned potential climbed from 32 copies of the lowest tops. DFT tried 4 of the lowest paths, and a lower one may exist. Moves between sites and conformers are taken to be faster than the step. One calculator jumped between all these structures, which is the likely cause of any warning on its trajectory's energy.", "known_errors": ["Against 15 barriers of small molecules on Ru, Rh, Ir and NiAl, derived from measurements (three are those of functionals that match molecular beams, one of them RPBE), the mean absolute error was 0.41 eV (46% of the mean size) in rev-vdW-DF2, 0.50 (55%) in r²SCAN+rVV10, 0.35 (39%) in optB88-vdW and 0.16 (18%) in RPBE. On average rev-vdW-DF2 put the 7 from the gas 0.56 eV (77%) too low, the 5 splittings on the surface 0.29 eV (31%) too low and the 3 recombinations 0.28 eV (22%) too high. In rev-vdW-DF2, 29 differences between them of over 0.2 eV (0.87 on average) were 58% off, and 86% had the right sign. So rev-vdW-DF2 missed our pass mark (0.2 eV and 25%, with differences under 50% off and 85% right in sign). RPBE met it. Trends between faces are barely tested. No measured case had a halogen, a precursor or a large ligand, or was on Mo or a silicide.", "In all 26 whole reactions that were checked against tabulated enthalpies (of metal halides, carbonyls and RuO₄), all four methods put the way from the gaseous precursor to the film too far uphill, by a mean 1.6 to 1.9 eV a molecule (47% to 57% of the mean size). Their spread doesn't show this error, and how it's shared among the steps is unknown.", "A random 162 steps were searched again on PET-MAD alone, about three times as hard and from another seed. In rev-vdW-DF2 its top was over 0.1 eV lower (about 14% of a typical barrier) in 24, and that much higher in 11. Only 10 of the lower ones were converged saddles that lead to the products, and those were at most 0.5 eV lower.", "As a test of the program alone, VASP made r²SCAN+rVV10 single points on the same structures for 1099 steps of smaller fragments without spin. Its barriers differed from our DFT code's by a mean 0.004 eV (0.6% of their mean size), and by at most 0.03."], "outcome": "The top is a saddle that was converged on DFT's forces, with a negative curvature along its mode. DFT relaxations from its two sides gave the structures before and after it. Those could stop at 0.05 eV/Å, so either may be a shelf and no true minimum.", "top_above_the_reactants_eV": {"rev-vdW-DF2": 0.77, "r²SCAN+rVV10": 0.85, "optB88-vdW": 0.77, "RPBE": 1.27, "range": "0.50 eV, 55% of their mean size (0.08 eV without RPBE)"}, "reaction_energy_eV": {"rev-vdW-DF2": -0.57, "r²SCAN+rVV10": -0.8, "optB88-vdW": -0.44, "RPBE": -0.42, "range": "0.38 eV, 68% of their mean size (0.36 eV without RPBE)", "signs": "agree"}, "rates": {"about": "By transition-state theory, at kT/h over the highest in free energy of the top and the two sides, with no tunnelling, diffusion or count of equivalent paths. Where two fragments meet, a constant is per site, and is to be multiplied by both coverages. The adsorbate's atoms vibrate harmonically on a rigid slab, with imaginary modes and those under 50 cm⁻¹ raised to that, which understates the entropy of what is loosely bound.", "°C": [200, 300, 400], "forward": {"rev-vdW-DF2_zero_point_change_to_the_top_eV": -0.19, "rev-vdW-DF2_prefactor_over_the_top_at_300_°C_per_s": "1.4e+12", "log10_rate_constant_per_s": {"rev-vdW-DF2": [5.9, 7.1, 7.9], "r²SCAN+rVV10": [5.1, 6.4, 7.3], "optB88-vdW": [5.9, 7.1, 7.9], "RPBE": [0.7, 2.7, 4.2], "range": [5.2, 4.4, 3.7], "range_without_RPBE": [0.8, 0.7, 0.6]}}, "backward": {"rev-vdW-DF2_zero_point_change_to_the_top_eV": -0.08, "rev-vdW-DF2_prefactor_over_the_top_at_300_°C_per_s": "4.5e+12", "log10_rate_constant_per_s": {"rev-vdW-DF2": [-0.8, 1.6, 3.3], "r²SCAN+rVV10": [-4.1, -1.1, 1.0], "optB88-vdW": [0.6, 2.8, 4.3], "RPBE": [-4.5, -1.5, 0.7], "range": [5.1, 4.3, 3.6], "range_without_RPBE": [4.7, 3.9, 3.3]}}}, "in_rev-vdW-DF2": {"apart": {"Ru(CH3CH(CH2)CH3)F4*": "Ru to 2 Al and 1 Ru; F to 1 Al (×4)", "Ru(CH3C(CH2)CH3)F4*": "Ru to 2 Al and 2 Ru; F to 1 Ru (×2); F to 1 Al (×2)", "H*": "H to 2 Ru"}, "along_the_path": {"before": {"eV_against_the_top_on_the_structures_mesh": -0.77, "parting_C5–H6_Å": 1.14, "bonded": "Ru to 2 Al and 1 Ru; F to 1 Al (×4)"}, "top": {"eV_against_the_top_on_the_structures_mesh": 0.0, "parting_C5–H6_Å": 1.8, "bonded": "Ru to 2 Al and 1 Ru; H to 1 Ru; F to 1 Al (×4)"}, "after": {"eV_against_the_top_on_the_structures_mesh": -0.94, "parting_C5–H6_Å": 4.27, "bonded": "Ru to 2 Al and 1 Ru; H to 1 Ru; F to 1 Al (×4)"}}, "at_the_top": {"bonds_to_the_slab_Å": {"Ru1–Ru(s)": [2.34], "Ru1–Al(s)": [3.15, 3.15], "H6–Ru(s)": [1.73], "F15–Al(s)": [1.8], "F16–Al(s)": [1.8], "F17–Al(s)": [1.88], "F18–Al(s)": [1.88]}, "own_bonds_Å": {"Ru1–C2": 2.29, "C2–C5": 1.42, "C5–C7": 1.51, "C5–C11": 1.51, "Ru1–F15": 2.19, "Ru1–F16": 2.19, "Ru1–F17": 2.08, "Ru1–F18": 2.08}, "bader_charge_e": -2.23, "bader_charges_e": {"Ru1": 1.03, "C2": -0.12, "C5": 0.02, "C7": 0.03, "C11": 0.03, "F15": -0.83, "F16": -0.83, "F17": -0.79, "F18": -0.79}, "work_function_eV": {"clean": 4.91, "with_it": 4.47}, "d_band_centre_of_the_bonded_atoms_when_clean_eV": -0.83, "largest_move_of_a_slab_atom_Å": 0.32, "wavenumbers_cm-1": "472i 46 59 75 113 125 137 172 176 179 202 212 220 229 244 282 298 303 307 374 383 389 401 402 439 446 621 668 713 732 859 908 941 959 1000 1007 1191 1256 1334 1340 1350 1412 1414 1424 1446 1455 2909 2913 2973 2975 2976 3037 3038 3065", "structure_Å": "Ru1 0.00 0.00 2.03; C2 -0.87 -1.23 3.75; H3 0.13 -1.43 4.16; H4 -1.39 -0.36 4.16; C5 -1.66 -2.36 3.44; H6 -1.70 -2.41 1.64; C7 -1.08 -3.74 3.62; H8 -1.65 -4.49 3.05; H9 -1.16 -4.01 4.69; H10 -0.02 -3.78 3.33; C11 -3.16 -2.27 3.62; H12 -3.68 -3.05 3.05; H13 -3.55 -1.29 3.33; H14 -3.39 -2.44 4.69; F15 0.84 -2.02 1.91; F16 -2.19 0.12 1.92; F17 2.07 0.23 2.08; F18 -0.47 2.03 2.08; Al(s) 2.63 -0.01 0.30; Al(s) -0.89 2.48 0.30; Ru(s) -0.02 -0.02 -0.32; Ru(s) -1.82 -2.57 -0.07; Al(s) 0.76 -2.58 0.21; Al(s) -2.68 -0.14 0.21"}}, "run_times": ["a search for a fragment's poses with the learned potential PET-MAD (82 atoms): 922 s on 16 vCPUs (Intel Xeon).", "a search for a step's saddles with the learned potential PET-MAD (82 atoms): 1,807 s on 16 vCPUs (Intel Xeon).", "rev-vdW-DF2 search for a saddle and its ends in our DFT code, with the learned potential PET-MAD choosing the steps, 2 runs (82 atoms): 342 to 2,747 s each on 16 vCPUs (AMD EPYC).", "rev-vdW-DF2 relaxation of a slab in our DFT code (64 atoms): 22 s on 16 vCPUs (AMD EPYC).", "rev-vdW-DF2 single point on a slab in our DFT code, with a search for lower electronic states, 3 runs (64 to 82 atoms): 15 to 899 s each on 16 vCPUs (AMD EPYC, Intel Xeon).", "r²SCAN+rVV10 single point on a slab in our DFT code, with a search for lower electronic states, 2 runs (64 to 82 atoms): 93 to 202 s each on 16 vCPUs (AMD EPYC, Intel Xeon).", "optB88-vdW single point on a slab in our DFT code, with a search for lower electronic states, 2 runs (64 to 82 atoms): 29 to 118 s each on 16 vCPUs (AMD EPYC, Intel Xeon).", "RPBE single point on a slab in our DFT code, with a search for lower electronic states, 2 runs (64 to 82 atoms): 24 to 86 s each on 16 vCPUs (AMD EPYC, Intel Xeon).", "searches for saddles and their ends with a learned potential, and not DFT (82 atoms): 22 s on one shared H100.", "rev-vdW-DF2 force constants of an adsorbate by finite differences in our DFT code, 3 runs (82 atoms): 308 to 525 s each on 16 vCPUs (AMD EPYC)."]}